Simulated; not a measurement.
{"formula": "LaPS", "space_group": "Pnma", "property": "lattice thermal conductivity", "of": {"temperature_K": 300}, "method": {"name": "the phonons' Boltzmann equation with three-phonon, four-phonon and isotope scattering, and wave-like tunnelling between branches, on forces from r²SCAN", "program": "The DFT code, phono3py 4.13 and FourPhonon 1.3, with our own scripts for the force constants", "known_error": "In our test of r²SCAN near 300 K on 44 crystals that are bonded in three dimensions, it lay typically 13% above single crystals' measured values and 50% above polycrystals', and one in ten was off by a factor of 2."}, "notes": ["The crystal is taken as perfectly ordered, and any mixing of its elements on one kind of site, as in a solid solution, would usually lower the conductivity, and greatly if their masses differ widely.", "The conductivity is a mean over directions, for the perfect lattice as it is at 0 K, whether or not that survives to this temperature.", "The force constants were fitted to the forces in 58 randomly displaced supercells, with Born charges found by perturbation theory with r²SCAN.", "The strongest bonds set the cubic forces' share, which says little of a loosely held atom.", "The carriers' medians are weighted by the heat that each mode carries, and that of the free path needn't be the product of the other two. These medians follow whichever modes still carry the heat, so more scattering can raise them.", "The carriers' speed along a direction is only its part that way, and the figures that name no direction are of the mean.", "Branches are counted from the lowest at each wavevector.", "The phonons' mesh has 243 wavevectors, and a listed mode's share of the heat is that of all its equivalent wavevectors together. The modes nearest Γ also stand for the longer waves that the mesh misses, so their shares, and those of the lowest frequencies, depend on the mesh.", "Tunnelling between branches is in the conductivity, and is left out of the shares of the heat and of the medians.", "An element's sites are numbered in the order in which the structure lists them.", "Wavevectors q are in the reciprocal axes of the conventional cell."], "caution": "The crystal's structure or ground state is in some doubt; see the notes after the results.", "values": {"conductivity_W_per_m_K": 5.1, "conductivity_by_axis_W_per_m_K": {"a": 5.0, "b": 7.4, "c": 2.9}, "isotopically_pure_conductivity_W_per_m_K": 5.2, "conductivity_in_100_nm_grains_W_per_m_K": 3.4, "conductivity_by_axis_within_one_100_nm_grain_W_per_m_K": {"a": 3.4, "b": 5.1, "c": 1.8}, "frequency_below_which_heat_is_carried_in_100_nm_grains_cm-1": {"50%": 74, "90%": 152}, "percent_of_heat_by_the_lowest_three_branches_in_100_nm_grains": 37, "lattice_thermal_diffusivity_mm2_per_s": 3.2, "isochoric_heat_capacity_MJ_per_m3_K": 1.62, "heat_carriers": {"median_free_path_nm": 37, "median_speed_km_per_s": 2.6, "median_lifetime_ps": 14, "percent_of_heat_capacity_that_carries_half_the_heat": 1.5}, "heat_carriers_along_the_best_direction": {"median_speed_km_per_s": 2.0, "median_lifetime_ps": 12, "percent_of_heat_capacity_that_carries_half_the_heat": 1.4}, "heat_carriers_along_the_worst_direction": {"median_speed_km_per_s": 1.9, "median_lifetime_ps": 19, "percent_of_heat_capacity_that_carries_half_the_heat": 0.34}, "frequency_below_which_heat_is_carried_cm-1": {"50%": 58, "90%": 139}, "percent_of_heat_by_frequency_cm-1": {"0 to 20": 10, "20 to 40": 18, "40 to 60": 22, "60 to 80": 19, "80 to 100": 8, "100 to 120": 6, "120 to 140": 6, "140 to 160": 4, "160 to 180": 1, "180 to 200": 1, "over 200": 5}, "percent_of_heat_by_branch": {"1": 19, "2": 19, "3": 12, "4": 5, "5": 8, "6": 4, "7 to 72": 33}, "modes_that_carry_the_most_heat": [{"branch": 5, "at": "q = (1/9, 1/9, 1/3)", "equivalent_wavevectors": 8, "frequency_cm-1": 56, "speed_km_per_s": 4.6, "lifetime_ps": 19, "percent_of_heat": 2.8}, {"branch": 3, "at": "q = (1/9, 1/9, 0)", "equivalent_wavevectors": 4, "frequency_cm-1": 48, "speed_km_per_s": 5.0, "lifetime_ps": 25, "percent_of_heat": 2.4}, {"branch": 2, "at": "q = (0, 1/9, 0)", "equivalent_wavevectors": 2, "frequency_cm-1": 19, "speed_km_per_s": 2.9, "lifetime_ps": 120, "percent_of_heat": 2.4}, {"branch": 2, "at": "q = (1/9, 0, 0)", "equivalent_wavevectors": 2, "frequency_cm-1": 18, "speed_km_per_s": 2.8, "lifetime_ps": 130, "percent_of_heat": 2.3}, {"branch": 1, "at": "q = (0, 1/9, 0)", "equivalent_wavevectors": 2, "frequency_cm-1": 18, "speed_km_per_s": 2.7, "lifetime_ps": 120, "percent_of_heat": 2.0}, {"branch": 2, "at": "q = (0, 1/9, 1/3)", "equivalent_wavevectors": 4, "frequency_cm-1": 30, "speed_km_per_s": 3.2, "lifetime_ps": 46, "percent_of_heat": 1.9}, {"branch": 1, "at": "q = (1/9, 0, 1/3)", "equivalent_wavevectors": 4, "frequency_cm-1": 25, "speed_km_per_s": 2.7, "lifetime_ps": 63, "percent_of_heat": 1.9}, {"branch": 1, "at": "q = (1/9, 1/9, 1/3)", "equivalent_wavevectors": 8, "frequency_cm-1": 33, "speed_km_per_s": 2.8, "lifetime_ps": 30, "percent_of_heat": 1.7}], "heat_capacity_weighted_anharmonic_linewidth_percent_of_frequency": 1.0, "cubic_forces_at_classical_thermal_displacements_percent_of_harmonic": 17, "four_phonon_percent_of_heat_carrying_phonons_scattering": 4, "tunnelling_percent_of_conductivity": 3}, "structure": {"cell": {"a": 5.737, "b": 5.636, "c": 17.342}, "sites": [["La", "4c", 0.0163, 0.25, 0.1374], ["La", "4c", 0.483, 0.25, 0.8504], ["P", "8d", 0.1879, 0.0497, 0.503], ["S", "4c", 0.0144, 0.25, 0.311], ["S", "4c", 0.4876, 0.25, 0.6801]], "relaxed_in": "r²SCAN", "starting_structure": "a calculated one from the Materials Project"}, "ground_state": {"method": "r²SCAN", "program": "dft", "energy_above_hull_meV_per_atom": 0, "magnetic_order": "none"}, "notes_on_the_results": {"notes": ["The conductivity would be 4% higher without four-phonon scattering, and unchanged in the relaxation-time approximation.", "Our own correction for the longest sound waves, which phono3py's mesh samples poorly, gives 12% of the conductivity.", "The grains' walls are taken to scatter every phonon. The conductivity in grains includes 0.15 W/(m K) of tunnelling, which was calculated again with the walls' scattering added to the modes' widths. The values by axis within one grain include tunnelling.", "By the fitted force constants, the lowest optical mode at Γ is 44 cm⁻¹, moving the atoms mostly along a, with 81% of its kinetic energy on La (41% on La2 and 40% on La1) and 19% on S (10% on S1); and the lowest mode of the waves that double the cell, at q = (0, 0, 1/2), is 25 cm⁻¹, moving the atoms mostly along a, with 71% of its kinetic energy on La (36% on La1 and 35% on La2), 16% on S and 13% on P. Under 40 cm⁻¹ the fit can be off by tens of cm⁻¹, and can hide a weak instability. A mode can be low because its atoms are heavy, so these shares needn't show which atom is held most loosely.", "A separate calculation of its harmonic spectrum, by frozen waves, found no imaginary mode at its own wavevectors.", "The remaining notes are on the crystal's structure and ground state.", "Learned potentials relaxed some other structures of this formula and put them higher, and DFT didn't calculate them, so one may still be lower.", "In r²SCAN, a gap as narrow as this crystal's is often half the real one, or less."]}, "run_times": {"this_property": ["Drawing of randomly displaced supercells: 2 s on 4 vCPUs (Intel Xeon).", "r²SCAN single point, 62 runs: from 31 s (72 atoms, 12 k-points) to 4.0 min (120 atoms, 24 k-points) on 16 vCPUs (AMD EPYC), summing to 83 min.", "r²SCAN DFPT permittivity and Born charges with their ground state (24 atoms, 50 k-points, further k-points of its own for the field's response): 2.2 min on 16 vCPUs (AMD EPYC).", "phono3py and FourPhonon, phonon Boltzmann transport with three-phonon scattering and randomly sampled four-phonon processes, after a fit of force constants to given forces (24 atoms, 243 three-phonon q-points): 5.5 min on 16 vCPUs (AMD EPYC).", "Together these used 24 vCPU-hours."]}}